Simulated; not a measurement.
{"formula": "InTa(PO4)2", "space_group": "C2/m", "property": "large polarons", "method": {"name": "r²SCAN, by Fröhlich's model and Feynman's solution of it, from the band masses, the Born charges and the vibrations at Γ", "program": "dft", "known_error": "In our tests on six simple semiconductors and halides, the electrons' coupling lay within 20% of the value that follows from measurements in five (listed by Devreese, arXiv:cond-mat/0004497) and was half of it in CuCl (whose measured phonon we took from memory), and holes, edges of d or f bands and compounds of Pb, Bi or Po weren't tested."}, "notes": ["The values leave out spin–orbit coupling.", "The remaining notes are on the crystal's structure and ground state.", "The gap in r²SCAN is typically 20 to 30% too narrow, by our tests."], "caution": "Some of these results are doubtful; see the notes after them.", "values": {"electron_frohlich_coupling": null, "electron_polaron_binding_meV": null, "electron_polaron_mass_m_e": null, "hole_frohlich_coupling": null, "hole_polaron_binding_meV": null, "hole_polaron_mass_m_e": null, "mean_longitudinal_polar_phonon_meV": null}, "structure": {"cell": {"a": 8.621, "b": 5.242, "c": 8.384, "beta": 91.5}, "sites": [["In", "2a", 0, 0, 0], ["Ta", "2c", 0, 0, 0.5], ["P", "4i", 0.3518, 0, 0.7034], ["O", "4i", 0.2127, 0, 0.581], ["O", "4i", 0.3064, 0, 0.8722], ["O", "8j", 0.0491, 0.2633, 0.3411]], "relaxed_in": "r²SCAN", "starting_structure": "a calculated one from the Alexandria database"}, "ground_state": {"method": "r²SCAN", "program": "dft", "energy_above_hull_meV_per_atom": 76, "magnetic_order": "none"}, "notes_on_the_results": {"notes": ["A vibration at Γ is imaginary, at 50i cm⁻¹, so the crystal would distort. That vibration's kinetic energy is 75% In and 12% O. The model can't be solved with that vibration. ε∞, which doesn't depend on the vibrations, is 3.29."]}, "run_times": {"this_property": ["r²SCAN DFPT Γ-point phonons, permittivity and Born charges with their ground state (12 atoms, 96 k-points, further k-points of its own for the field's response): 29 s on 16 vCPUs (AMD EPYC).", "r²SCAN single point with band energies, 2 runs (12 atoms, 48 k-points, bands at 105 k-points): 7 s each on 16 vCPUs.", "r²SCAN single point with band energies, 3 runs (12 atoms, 48 k-points): from 9 s to 12 s (both of those: bands at 15 k-points) on 4 vCPUs, summing to 32 s.", "Together these used 14 vCPU-minutes."]}}